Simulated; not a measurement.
{"formula": "Pd3BiSb2", "space_group": "Cmcm", "property": "relaxed structure and formation energy", "method": {"name": "r²SCAN", "program": "dft", "known_error": "On compounds other than oxides and halides in our tests, it missed measured formation enthalpies by 0.06 eV per atom and volumes by 1.6% on average. Its competing phases and elements may have used any of our builds. Put on one zero, their energies agreed within 0.13 meV per atom in nine of ten, but about one magnetic run in fifty ended in another state."}, "notes": ["A learned potential took the relaxation's first steps, and DFT finished it. No distortion of lower symmetry was looked for, except any that an order of spins or orbitals brings, so the crystal may be unstable against one.", "The values with spin–orbit coupling rest on a further run, with no atom moved. All the others leave it out. In our tests on four compounds of Pb, formation energies lay 0.12 eV per atom below measured enthalpies on average without the coupling, and 0.03 below with it.", "The hull is built from a list of measured and predicted phases of these elements, in the same method. Most of those were relaxed by a learned potential and then loosely by DFT, which in a few left the potential's cell as it was.", "In our tests the cohesive energies of 22 transition metals missed by 0.4 eV per atom on average, and a compound carries its elements' errors in proportion.", "Without spin–orbit coupling, which lowers free atoms of Tl, Pb, Bi and Po, the cohesive energy is too high.", "The states at the Fermi level are averaged over about 0.1 eV.", "A label such as Pd1 counts that element's sites, in the structure's order.", "The formation energy is relative to fcc Pd (ferromagnetic in r²SCAN, unlike the real metal; the moments lower that metal by about 10 meV per Pd atom), rhombohedral Bi and rhombohedral Sb.", "Our list of phases has no other structure of this formula, so none was compared."], "values": {"formation_energy_eV_per_atom": -0.387, "energy_above_hull_meV_per_atom": 1, "cohesive_energy_eV_per_atom": 3.67, "band_gap_eV": 0.0, "states_at_fermi_level_per_eV_per_atom": 0.42, "unenhanced_sommerfeld_coefficient_mJ_per_K2_per_mol_of_atoms": 0.99, "density_g_per_cm3": 10.04, "volume_Å3_per_atom": 21.27, "magnetic_order": "none", "formation_energy_with_spin_orbit_eV_per_atom": -0.366, "band_gap_with_spin_orbit_eV": 0.0, "states_at_fermi_level_with_spin_orbit_per_eV_per_atom": 0.45, "dimensions_of_bonding": 3, "is_polar": false, "nearest_neighbours_Å": {"Pd–Sb": 2.73, "Pd–Bi": 2.84}, "neighbours": {"Pd1": "4 Sb at 2.77 Å, 2 Bi at 2.84 Å and 2 Pd at 2.84 Å", "Pd2": "4 Sb (2 at 2.73 and 2 at 2.76 Å), 2 Pd at 2.84 Å and 2 Bi at 2.88 Å", "Bi": "6 Pd (2 at 2.84 and 4 at 2.88 Å)", "Sb": "6 Pd (2 at 2.73, 2 at 2.76 and 2 at 2.77 Å)"}, "shortest_distances_of_other_pairs_Å": {"Bi–Bi": 3.66, "Bi–Sb": 3.69, "Sb–Sb": 3.75}, "lowest_mixture_of_other_formulas": [{"formula": "Pd2BiSb", "space_group": "Pbcm", "share_of_atoms": 0.667, "formation_energy_eV_per_atom": -0.368, "structure_is_from": "Alexandria"}, {"formula": "PdSb", "space_group": "P6_3/mmc", "share_of_atoms": 0.333, "formation_energy_eV_per_atom": -0.429, "structure_is_from": "the Materials Project"}], "energy_above_that_mixture_meV_per_atom": 1}, "structure": {"cell": {"a": 12.437, "b": 7.222, "c": 5.683}, "sites": [["Pd", "4a", 0, 0, 0], ["Pd", "8e", 0.3212, 0, 0], ["Bi", "4c", 0, 0.3405, 0.25], ["Sb", "8g", 0.1625, 0.8272, 0.25]], "relaxed_in": "r²SCAN", "before_relaxation": {"source": "a guess, made by putting other elements into another crystal's structure, and relaxing or resizing it with learned potentials", "space_group": "Cmcm", "cell": {"a": 12.616, "b": 7.262, "c": 5.63}, "sites": [["Pd", "4a", 0, 0, 0], ["Pd", "8e", 0.3209, 0, 0], ["Bi", "4c", 0, 0.3432, 0.25], ["Sb", "8g", 0.1619, 0.8282, 0.25]]}}, "notes_on_the_results": {"notes": ["The relaxed crystal is itself among the listed phases, one built by analogy with a form of Pd₃Pb₂As.", "No lower state came from starting with parallel spins."]}, "run_times": {"relaxation_and_ground_state": ["The learned potential PET-MAD, first guess at the structure, which DFT may not use (12 atoms): 11 s on 4 vCPUs (AMD EPYC).", "r²SCAN single point, 4 runs (12 atoms): from 10 s (120 k-points, light settings) to 23 s (120 k-points, spin-polarised, light settings) on 4 vCPUs (AMD EPYC), summing to 67 s.", "r²SCAN single point (12 atoms, 360 k-points): 13 s on 16 vCPUs (AMD EPYC).", "r²SCAN relaxation (12 atoms, 175 k-points, 5 steps): 14 s on 16 vCPUs (AMD EPYC).", "r²SCAN single point with band energies (12 atoms, 192 k-points, bands at 166 k-points): 16 s on 16 vCPUs (AMD EPYC).", "r²SCAN single point with density of states (12 atoms, 80 k-points, 640-point k-mesh for the density of states): 15 s on 16 vCPUs (AMD EPYC).", "r²SCAN+SOC single point with density of states (12 atoms, 80 k-points, 640-point k-mesh for the density of states): 35 s on 16 vCPUs (AMD EPYC).", "Together these used 30 vCPU-minutes."]}}